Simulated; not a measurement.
{"formula": "Ho2Co3Si5", "space_group": "C2/c", "property": "magnetic moments under pressure", "method": {"name": "r²SCAN, from cells of slightly less and more volume with the shape and atoms relaxed, at 0 K", "program": "our DFT code", "known_error": "In our tests of r²SCAN on three strongly magnetic metals, the net moment's fall with pressure was within 12% of the measured one in two of them, but three times too small in YFe₂, and in 29 crystals whose d ln m/d ln V was 1 or more, another meta-GGA found no magnetic order in half, and typically differed by a factor of two in the rest; none of those tests used our PAW files with 4f in the core."}, "notes": ["The remaining notes are on the crystal's structure and ground state.", "Ho is calculated as trivalent, with its 4f electrons held in the core, so their moment and levels are left out. Its PAW file is pslibrary's, regenerated with an added f projector that was set by agreement with VASP.", "r²SCAN can give a metal moments that are too large, or that the real one lacks, and can choose the wrong order."], "caution": "The crystal's structure or ground state is in some doubt; see the notes after the results.", "structure": {"cell": {"a": 10.65, "b": 11.324, "c": 5.459, "beta": 118.66}, "sites": [["Ho", "8f", 0.2336, 0.1358, 0.2355], ["Co", "4e", 0, 0.5039, 0.25], ["Co", "8f", 0.0992, 0.1382, 0.6273], ["Si", "4e", 0, 0.0118, 0.25], ["Si", "4e", 0, 0.2693, 0.25], ["Si", "4e", 0, 0.715, 0.25], ["Si", "8f", 0.1623, 0.4007, 0.1646]], "relaxed_in": "r²SCAN", "starting_structure": "a calculated one from the Materials Project"}, "values": {"log_moment_slope_with_log_volume": 5.68, "hydrostatic_bulk_modulus_GPa": 151}, "ground_state": {"method": "r²SCAN", "program": "our DFT code", "energy_above_hull_meV_per_atom": 0, "magnetic_order_without_4f_moments": "ferromagnetic", "kind_of_order_is_decided_in_this_method": false}, "notes_on_the_results": {"notes": ["With 2% less and more volume (steps of 0.02 in ln V), and the shape and atoms relaxed, in the same magnetic order, the pressure changes by +3.16 and −2.88 GPa, which is a bulk modulus of 151 GPa. Each 1% of volume changes a by 0.31%, b by 0.30% and c by 0.40%, and the angles too.", "The integral of the spin density's size, which is 0.11 μB per atom, changes by −10.27% when squeezed and by +12.46% when stretched, so d ln m/d ln V is 5.68. The net moment changes by −0.069 and +0.085 μB per formula unit.", "The remaining notes are on the crystal's structure and ground state.", "The crystal's relaxation began in space group Ibam with 20 atoms in the primitive cell, and didn't keep that symmetry.", "The magnetic order is undecided, since an order that lay near or below parallel spins in rougher runs has no final run on this structure."]}, "run_times": {"this_property": ["Our DFT code, r²SCAN relaxation in a fixed cell, 11 runs (40 atoms, 200 k-points, spin-polarised): from 4.2 min (3 steps) to 11 min (6 steps) on 16 vCPUs, summing to 88 min."]}}